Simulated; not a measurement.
{"formula": "LiAgC2", "space_group": "P-6m2", "property": "orbital make-up of the electronic states", "method": {"name": "r²SCAN, with Löwdin's projections of the states", "program": "our DFT code", "known_error": "In our tests on 61 crystals, our DFT code and VASP agreed within 0.05 eV on a centre and 1 point on a share nine times in ten, but another choice of orbitals often changes a share by 10 to 60% of itself, and typically moves a centre by 0.1 eV, or by 0.3 for an early metal's d and 0.7 for a metal's p."}, "notes": ["Our DFT code projects the states on free atoms' orbitals, made orthogonal by Löwdin's method, and our own script averages over energy, so counts and shares are approximate.", "A shell's centre is the mean energy of the middle 80% of its filled states, over all its element's atoms, and its marks are the means around their 10% and 90% points. Its count includes its share of the bonds, so a formally empty shell has one too.", "Energies are from the valence-band top, and states are counted down to −12 eV, or −17 for C 2p. A shell may have gaps between its marks, so its centre is a mean and needn't be a level. Weight in a distant band can pull a mark far out, and the centre too.", "The shares of the highest filled and the lowest empty state are means over any states that are degenerate with them. Those within 0.3 eV can differ, since a flatter band nearby can outweigh that state.", "The rest of the states lies in shells that aren't named, such as most elements' outer s, or in no orbital, as between the atoms. Most metals' empty p shells aren't projected on, so their neighbours' counts and shares take in part of that weight.", "The remaining notes are on the crystal's structure and ground state.", "In an intermetallic compound, boride, carbide or silicide of a transition metal, the gap in r²SCAN can be too wide as well as too narrow."], "structure": {"cell": {"a": 3.773, "c": 5.316}, "sites": [["Li", "1a", 0, 0, 0], ["Ag", "1d", "1/3", "2/3", 0.5], ["C", "2h", "1/3", "2/3", 0.1165]], "relaxed_in": "r²SCAN", "starting_structure": "a calculated one from the Materials Project"}, "values": {"filled_shells": {"Ag 4d": {"electrons_per_atom": 9.7, "centre_eV": -3.0, "lower_mark_eV": -4.8, "upper_mark_eV": -1.5}, "C 2p": {"electrons_per_atom": 3.3, "centre_eV": -2.92, "lower_mark_eV": -8.5, "upper_mark_eV": -1.0}}, "shares_within_0.3_eV_of_the_valence_band_top_percent": {"Ag 4d": 39, "C 2p": 23, "the rest": 38}, "shares_within_0.3_eV_of_the_conduction_band_bottom_percent": {"C 2p": 60, "Ag 4d": 1, "the rest": 39}, "shares_of_the_highest_filled_state_percent": {"Ag 4d": 39, "C 2p": 23, "the rest": 38}, "shares_of_the_lowest_empty_state_percent": {"C 2p": 61, "the rest": 39}}, "ground_state": {"method": "r²SCAN", "program": "our DFT code", "energy_above_hull_meV_per_atom": 428, "magnetic_order": "none"}, "run_times": {"this_property": ["Our DFT code, r²SCAN single point with density of states (4 atoms, 320 k-points, 3,179-point k-mesh for the density of states): 10 s on 4 vCPUs (Intel Xeon)."]}}